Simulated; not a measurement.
{"material": "amorphous Sc₀.₈Hf₀.₂O₁.₃₇N₀.₁₅ on GaN", "family": "amorphous insulators on GaN and silicon carbide", "design": {"channel": "GaN", "host": "Sc", "guest": "Hf", "share": 0.2, "nitrogen": 0.1}, "what": "one periodic stack of amorphous Sc₀.₈Hf₀.₂O₁.₃₇N₀.₁₅ and GaN(0001), with two interfaces", "formula": "Ga120Hf9Sc36H18N128O69", "method": "Quenched from the melt with the learned potential PET-MAD, and partly relaxed in r²SCAN with the channel's inner planes held. The barriers use this stack's line-up, HSE06 edges for the channel, and dielectric-dependent PBE0 edges for the vibrating glass. The channel is two mirrored halves, whose backs are capped with hydrogen and face each other across a gap.", "check_against_measurements": {"summary": "Barriers for holes were compared with 18 photoemission values from three groups, mostly of simple oxides on GaN. A change of insulator within one group's values was 0.63 eV off, against 1.03 eV for predicting no change, but among the metal oxides alone it was hardly better than predicting no change. Barriers for electrons failed the same check (1.6 eV off, no better than no change), and oxynitrides, the interface's own dipole and the other properties are unchecked.", "properties": {"barrier for holes": {"bar": "missed, with an error in a change of 0.63 eV, where 0.5 was allowed and predicting no change gives 1.03", "least_change_taken_as_resolved": "0.65 eV"}}, "failed": {"barrier for electrons": "an error in a change of 1.63 eV, against a bar of 0.50 and 1.60 for predicting no change"}}, "known_limit": "Against 12 measured cases on GaN and SiC, ten of this method's conduction edges were within about 0.8 eV, as often high as low. MgO's was about 3 eV too low, and that of an oxide of Al and Ti 1.5 eV too high. So a change in the barrier for electrons between insulators was no better than predicting none.", "caveats": ["By our own rule, a cell is partly crystallised if its cations' strongest Bragg peak is over half a perfect crystal's. Glassy ones have 0.15 to 0.4 of it, and some lie between.", "The hybrid's gaps of these glasses can miss those of real films by about 2 eV either way. Silica's is 9.9 eV against a measured 8.9 (Afanas'ev and Stesmans, 2000), and MgO's barriers on GaN are 2.3 eV for holes and 0.1 for electrons, against a measured 1.2 and 2.8 (Supardan and colleagues, 2019)."], "quench_ps": 13.8, "partly_crystallised": false, "strongest_bragg_peak_of_the_cations": 0.251, "barriers_ev": {"electrons": 1.87, "holes": 0.013}, "r2scan_gap_at_one_k_point_ev": 1.143, "largest_force_left_ev_angstrom": 0.126, "structure_from_learned_potential": {"lattice_angstrom": [[9.567, 5.524, 0.0], [-9.567, 5.524, 0.0], [0.0, 0.0, 46.904]], "sites_fractional": [["Ga", 0.0019, 0.5031, 0.598], ["Ga", 0.1679, 0.8356, 0.599], ["Ga", 0.0013, 0.002, 0.5978], ["Ga", 0.1674, 0.3366, 0.5972], ["Ga", 0.3358, 0.6696, 0.5992], ["Ga", 0.3376, 0.1678, 0.5973], ["Ga", 0.498, 0.5001, 0.5971], ["Ga", 0.6678, 0.8353, 0.5979], ["Ga", 0.503, 0.001, 0.5982], ["Ga", 0.67, 0.3387, 0.596], ["Ga", 0.8364, 0.6699, 0.597], ["Ga", 0.8349, 0.1688, 0.5985], ["N", 0.1691, 0.6688, 0.5851], ["N", 0.3352, 0.9986, 0.5844], ["N", 0.1684, 0.1688, 0.5846], ["N", 0.3327, 0.5032, 0.5841], ["N", 0.5012, 0.8344, 0.5847], ["N", 0.5022, 0.3367, 0.5834], ["N", 0.668, 0.6684, 0.5845], ["N", 0.8346, 0.0019, 0.5846], ["N", 0.6689, 0.1689, 0.5845], ["N", 0.8373, 0.5044, 0.5838], ["N", 0.0022, 0.8366, 0.5843], ["N", 0.0002, 0.3356, 0.5844], ["Ga", 0.1673, 0.667, 0.5432], ["Ga", 0.3334, 0.9992, 0.5429], ["Ga", 0.1668, 0.1668, 0.5428], ["Ga", 0.3331, 0.5006, 0.5427], ["Ga", 0.4998, 0.8332, 0.543], ["Ga", 0.5, 0.3337, 0.5423], ["Ga", 0.6668, 0.6669, 0.5428], ["Ga", 0.8335, 0.0002, 0.5429], ["Ga", 0.6669, 0.1663, 0.5428], ["Ga", 0.8341, 0.5007, 0.5424], ["Ga", 0.0007, 0.8338, 0.5428], ["Ga", 0.9998, 0.3335, 0.5428], ["N", 0.0, 0.5, 0.5292], ["N", 0.1667, 0.8333, 0.5292], ["N", 0.0, 0.0, 0.5292], ["N", 0.1667, 0.3333, 0.5292], ["N", 0.3333, 0.6667, 0.5292], ["N", 0.3333, 0.1667, 0.5292], ["N", 0.5, 0.5, 0.5292], ["N", 0.6667, 0.8333, 0.5292], ["N", 0.5, 0.0, 0.5292], ["N", 0.6667, 0.3333, 0.5292], ["N", 0.8333, 0.6667, 0.5292], ["N", 0.8333, 0.1667, 0.5292], ["Ga", 0.0, 0.5, 0.4874], ["Ga", 0.1667, 0.8333, 0.4874], ["Ga", 0.0, 0.0, 0.4874], ["Ga", 0.1667, 0.3333, 0.4874], ["Ga", 0.3333, 0.6667, 0.4874], ["Ga", 0.3333, 0.1667, 0.4874], ["Ga", 0.5, 0.5, 0.4874], ["Ga", 0.6667, 0.8333, 0.4874], ["Ga", 0.5, 0.0, 0.4874], ["Ga", 0.6667, 0.3333, 0.4874], ["Ga", 0.8333, 0.6667, 0.4874], ["Ga", 0.8333, 0.1667, 0.4874], ["N", 0.1667, 0.6667, 0.4738], ["N", 0.3333, 1.0, 0.4738], ["N", 0.1667, 0.1667, 0.4738], ["N", 0.3333, 0.5, 0.4738], ["N", 0.5, 0.8333, 0.4738], ["N", 0.5, 0.3333, 0.4738], ["N", 0.6667, 0.6667, 0.4738], ["N", 0.8333, 1.0, 0.4738], ["N", 0.6667, 0.1667, 0.4738], ["N", 0.8333, 0.5, 0.4738], ["N", 0.0, 0.8333, 0.4738], ["N", 1.0, 0.3333, 0.4738], ["Ga", 0.1667, 0.6667, 0.4321], ["Ga", 0.3333, 1.0, 0.4321], ["Ga", 0.1667, 0.1667, 0.4321], ["Ga", 0.3333, 0.5, 0.4321], ["Ga", 0.5, 0.8333, 0.4321], ["Ga", 0.5, 0.3333, 0.4321], ["Ga", 0.6667, 0.6667, 0.4321], ["Ga", 0.8333, 1.0, 0.4321], ["Ga", 0.6667, 0.1667, 0.4321], ["Ga", 0.8333, 0.5, 0.4321], ["Ga", 0.0, 0.8333, 0.4321], ["Ga", 1.0, 0.3333, 0.4321], ["N", 0.0, 0.5, 0.4184], ["N", 0.1667, 0.8333, 0.4184], ["N", 0.0, 0.0, 0.4184], ["N", 0.1667, 0.3333, 0.4184], ["N", 0.3333, 0.6667, 0.4184], ["N", 0.3333, 0.1667, 0.4184], ["N", 0.5, 0.5, 0.4184], ["N", 0.6667, 0.8333, 0.4184], ["N", 0.5, 0.0, 0.4184], ["N", 0.6667, 0.3333, 0.4184], ["N", 0.8333, 0.6667, 0.4184], ["N", 0.8333, 0.1667, 0.4184], ["Ga", 0.0, 0.5, 0.3767], ["Ga", 0.1667, 0.8333, 0.3767], ["Ga", 0.0, 0.0, 0.3767], ["Ga", 0.1667, 0.3333, 0.3767], ["Ga", 0.3333, 0.6667, 0.3767], ["Ga", 0.3333, 0.1667, 0.3767], ["Ga", 0.5, 0.5, 0.3767], ["Ga", 0.6667, 0.8333, 0.3767], ["Ga", 0.5, 0.0, 0.3767], ["Ga", 0.6667, 0.3333, 0.3767], ["Ga", 0.8333, 0.6667, 0.3767], ["Ga", 0.8333, 0.1667, 0.3767], ["N", 0.1667, 0.6667, 0.3631], ["N", 0.3333, 1.0, 0.3631], ["N", 0.1667, 0.1667, 0.3631], ["N", 0.3333, 0.5, 0.3631], ["N", 0.5, 0.8333, 0.3631], ["N", 0.5, 0.3333, 0.3631], ["N", 0.6667, 0.6667, 0.3631], ["N", 0.8333, 1.0, 0.3631], ["N", 0.6667, 0.1667, 0.3631], ["N", 0.8333, 0.5, 0.3631], ["N", 0.0, 0.8333, 0.3631], ["N", 1.0, 0.3333, 0.3631], ["H", 0.3333, 1.0, 0.3413], ["H", 0.1667, 0.1667, 0.3413], ["H", 0.3333, 0.5, 0.3413], ["H", 0.5, 0.8333, 0.3413], ["H", 0.6667, 0.6667, 0.3413], ["H", 0.6667, 0.1667, 0.3413], ["H", 0.8333, 0.5, 0.3413], ["H", 0.0, 0.8333, 0.3413], ["H", 1.0, 0.3333, 0.3413], ["Ga", 0.9997, 0.5093, 0.9976], ["Ga", 0.1652, 0.8286, 0.0066], ["Ga", 0.0065, 0.0003, 0.9984], ["Ga", 0.1682, 0.3368, 0.0065], ["Ga", 0.3259, 0.6592, 0.996], ["Ga", 0.3344, 0.1657, 0.9998], ["Ga", 0.5003, 0.4962, 0.9978], ["Ga", 0.661, 0.8294, 0.0002], ["Ga", 0.5026, 0.9992, 0.9987], ["Ga", 0.6685, 0.331, 0.0011], ["Ga", 0.8285, 0.6632, 0.999], ["Ga", 0.8374, 0.1629, 0.0003], ["N", 0.1686, 0.6647, 0.0146], ["N", 0.3329, 0.9983, 0.0132], ["N", 0.1673, 0.1672, 0.0134], ["N", 0.3375, 0.4999, 0.0138], ["N", 0.4928, 0.8283, 0.0126], ["N", 0.5004, 0.3314, 0.0131], ["N", 0.6626, 0.6625, 0.0135], ["N", 0.8362, 0.9943, 0.0131], ["N", 0.6701, 0.1653, 0.0141], ["N", 0.8313, 0.4998, 0.014], ["N", 0.9981, 0.8304, 0.0134], ["N", 0.001, 0.3387, 0.0127], ["Ga", 0.1675, 0.6647, 0.056], ["Ga", 0.3353, 0.0011, 0.0558], ["Ga", 0.1665, 0.1653, 0.056], ["Ga", 0.3363, 0.5024, 0.0557], ["Ga", 0.4987, 0.8324, 0.0545], ["Ga", 0.5008, 0.3344, 0.0551], ["Ga", 0.666, 0.6658, 0.055], ["Ga", 0.8334, 0.9988, 0.055], ["Ga", 0.667, 0.1666, 0.0554], ["Ga", 0.8334, 0.5003, 0.0552], ["Ga", 0.9978, 0.8326, 0.0558], ["Ga", 0.9985, 0.3344, 0.0556], ["N", 0.0, 0.5, 0.069], ["N", 0.1667, 0.8333, 0.069], ["N", 0.0, 0.0, 0.069], ["N", 0.1667, 0.3333, 0.069], ["N", 0.3333, 0.6667, 0.069], ["N", 0.3333, 0.1667, 0.069], ["N", 0.5, 0.5, 0.069], ["N", 0.6667, 0.8333, 0.069], ["N", 0.5, 0.0, 0.069], ["N", 0.6667, 0.3333, 0.069], ["N", 0.8333, 0.6667, 0.069], ["N", 0.8333, 0.1667, 0.069], ["Ga", 0.0, 0.5, 0.1107], ["Ga", 0.1667, 0.8333, 0.1107], ["Ga", 0.0, 0.0, 0.1107], ["Ga", 0.1667, 0.3333, 0.1107], ["Ga", 0.3333, 0.6667, 0.1107], ["Ga", 0.3333, 0.1667, 0.1107], ["Ga", 0.5, 0.5, 0.1107], ["Ga", 0.6667, 0.8333, 0.1107], ["Ga", 0.5, 0.0, 0.1107], ["Ga", 0.6667, 0.3333, 0.1107], ["Ga", 0.8333, 0.6667, 0.1107], ["Ga", 0.8333, 0.1667, 0.1107], ["N", 0.1667, 0.6667, 0.1244], ["N", 0.3333, 1.0, 0.1244], ["N", 0.1667, 0.1667, 0.1244], ["N", 0.3333, 0.5, 0.1244], ["N", 0.5, 0.8333, 0.1244], ["N", 0.5, 0.3333, 0.1244], ["N", 0.6667, 0.6667, 0.1244], ["N", 0.8333, 1.0, 0.1244], ["N", 0.6667, 0.1667, 0.1244], ["N", 0.8333, 0.5, 0.1244], ["N", 0.0, 0.8333, 0.1244], ["N", 1.0, 0.3333, 0.1244], ["Ga", 0.1667, 0.6667, 0.1661], ["Ga", 0.3333, 1.0, 0.1661], ["Ga", 0.1667, 0.1667, 0.1661], ["Ga", 0.3333, 0.5, 0.1661], ["Ga", 0.5, 0.8333, 0.1661], ["Ga", 0.5, 0.3333, 0.1661], ["Ga", 0.6667, 0.6667, 0.1661], ["Ga", 0.8333, 1.0, 0.1661], ["Ga", 0.6667, 0.1667, 0.1661], ["Ga", 0.8333, 0.5, 0.1661], ["Ga", 0.0, 0.8333, 0.1661], ["Ga", 1.0, 0.3333, 0.1661], ["N", 0.0, 0.5, 0.1798], ["N", 0.1667, 0.8333, 0.1798], ["N", 0.0, 0.0, 0.1798], ["N", 0.1667, 0.3333, 0.1798], ["N", 0.3333, 0.6667, 0.1798], ["N", 0.3333, 0.1667, 0.1798], ["N", 0.5, 0.5, 0.1798], ["N", 0.6667, 0.8333, 0.1798], ["N", 0.5, 0.0, 0.1798], ["N", 0.6667, 0.3333, 0.1798], ["N", 0.8333, 0.6667, 0.1798], ["N", 0.8333, 0.1667, 0.1798], ["Ga", 0.0, 0.5, 0.2215], ["Ga", 0.1667, 0.8333, 0.2215], ["Ga", 0.0, 0.0, 0.2215], ["Ga", 0.1667, 0.3333, 0.2215], ["Ga", 0.3333, 0.6667, 0.2215], ["Ga", 0.3333, 0.1667, 0.2215], ["Ga", 0.5, 0.5, 0.2215], ["Ga", 0.6667, 0.8333, 0.2215], ["Ga", 0.5, 0.0, 0.2215], ["Ga", 0.6667, 0.3333, 0.2215], ["Ga", 0.8333, 0.6667, 0.2215], ["Ga", 0.8333, 0.1667, 0.2215], ["N", 0.1667, 0.6667, 0.2351], ["N", 0.3333, 1.0, 0.2351], ["N", 0.1667, 0.1667, 0.2351], ["N", 0.3333, 0.5, 0.2351], ["N", 0.5, 0.8333, 0.2351], ["N", 0.5, 0.3333, 0.2351], ["N", 0.6667, 0.6667, 0.2351], ["N", 0.8333, 1.0, 0.2351], ["N", 0.6667, 0.1667, 0.2351], ["N", 0.8333, 0.5, 0.2351], ["N", 0.0, 0.8333, 0.2351], ["N", 1.0, 0.3333, 0.2351], ["H", 0.3333, 1.0, 0.2569], ["H", 0.1667, 0.1667, 0.2569], ["H", 0.3333, 0.5, 0.2569], ["H", 0.5, 0.8333, 0.2569], ["H", 0.6667, 0.6667, 0.2569], ["H", 0.6667, 0.1667, 0.2569], ["H", 0.8333, 0.5, 0.2569], ["H", 0.0, 0.8333, 0.2569], ["H", 1.0, 0.3333, 0.2569], ["O", 0.1439, 0.8169, 0.638], ["Sc", 0.4878, 0.7028, 0.7737], ["O", 0.9169, 0.2935, 0.8519], ["O", 0.6513, 0.8744, 0.7512], ["O", 0.5688, 0.7863, 0.8125], ["O", 0.6914, 0.386, 0.7979], ["Hf", 0.693, 0.7829, 0.7182], ["O", 0.8403, 0.3498, 0.6848], ["N", 0.6442, 0.1024, 0.9011], ["O", 0.4906, 0.4842, 0.9574], ["Hf", 0.934, 0.6557, 0.8119], ["O", 0.4391, 0.2715, 0.7914], ["Sc", 0.6751, 0.9203, 0.8885], ["O", 0.5862, 0.3577, 0.7433], ["O", 0.1525, 0.6356, 0.895], ["Sc", 0.8333, 0.0023, 0.6632], ["Sc", 0.1778, 0.6872, 0.6647], ["O", 0.8563, 0.1713, 0.6377], ["Hf", 0.7021, 0.1691, 0.9416], ["Sc", 0.3371, 0.7056, 0.8761], ["Sc", 0.2042, 0.0566, 0.9297], ["O", 0.3477, 0.856, 0.683], ["O", 0.5267, 0.436, 0.8504], ["O", 0.5252, 0.014, 0.6383], ["O", 0.6656, 0.7017, 0.8589], ["O", 0.9957, 0.499, 0.638], ["O", 0.4888, 0.518, 0.6359], ["O", 0.9797, 0.0947, 0.7455], ["O", 0.153, 0.0252, 0.6914], ["Sc", 0.7489, 0.3455, 0.7234], ["O", 0.6759, 0.3465, 0.6357], ["O", 0.4862, 0.7195, 0.901], ["O", 0.6644, 0.5001, 0.6856], ["O", 0.4407, 0.899, 0.8611], ["Sc", 0.7749, 0.2936, 0.8816], ["O", 0.3697, 0.1919, 0.9072], ["Sc", 0.4811, 0.656, 0.9412], ["Sc", 0.1118, 0.5246, 0.933], ["Sc", 0.8213, 0.3428, 0.8189], ["O", 0.6786, 0.943, 0.6919], ["O", 0.0368, 0.9907, 0.9595], ["O", 0.9952, 0.6749, 0.685], ["Hf", 0.9945, 0.3382, 0.6637], ["N", 0.2932, 0.6042, 0.9574], ["Sc", 0.5788, 0.9964, 0.8276], ["O", 0.8475, 0.1527, 0.9618], ["O", 0.755, 0.6614, 0.8], ["O", 0.0477, 0.7812, 0.7787], ["Sc", 0.4977, 0.3248, 0.9361], ["Sc", 0.7598, 0.8322, 0.8265], ["O", 0.0066, 0.0024, 0.6382], ["Sc", 0.1592, 0.0123, 0.8331], ["Sc", 0.511, 0.8497, 0.6654], ["Sc", 0.9851, 0.9383, 0.7697], ["O", 0.3747, 0.0397, 0.7469], ["N", 0.0266, 0.8, 0.8422], ["Hf", 0.8285, 0.5217, 0.9356], ["O", 0.3001, 0.6891, 0.7783], ["Hf", 0.5171, 0.1801, 0.6546], ["O", 0.704, 0.1787, 0.7465], ["N", 0.4267, 0.5065, 0.7931], ["Sc", 0.6581, 0.653, 0.6577], ["Sc", 0.7949, 0.0752, 0.7627], ["O", 0.6362, 0.2002, 0.8444], ["Sc", 0.481, 0.5797, 0.8346], ["Sc", 0.4797, 0.3874, 0.7113], ["Sc", 0.0691, 0.7567, 0.8833], ["Sc", 0.4246, 0.058, 0.885], ["Sc", 0.826, 0.5027, 0.6624], ["N", 0.8313, 0.9191, 0.9053], ["O", 0.8696, 0.7984, 0.737], ["O", 0.066, 0.104, 0.8487], ["Sc", 0.0035, 0.8399, 0.6628], ["O", 0.8847, 0.371, 0.9185], ["O", 0.669, 0.8401, 0.6377], ["O", 0.3377, 0.1652, 0.961], ["O", 0.1077, 0.3117, 0.8019], ["Sc", 0.2622, 0.2774, 0.7821], ["O", 0.6464, 0.8128, 0.961], ["Hf", 0.713, 0.5545, 0.8741], ["O", 0.3399, 0.6803, 0.6395], ["O", 0.5717, 0.5992, 0.7418], ["Sc", 0.8378, 0.8633, 0.9429], ["O", 0.2227, 0.9231, 0.903], ["O", 0.8237, 0.822, 0.6815], ["O", 0.5288, 0.032, 0.9608], ["O", 0.1647, 0.5053, 0.6811], ["O", 0.1642, 0.065, 0.7911], ["O", 0.4616, 0.9982, 0.7955], ["O", 0.0059, 0.1787, 0.6837], ["O", 0.7834, 0.1582, 0.8009], ["Sc", 0.1945, 0.1761, 0.6558], ["O", 0.1684, 0.3405, 0.6373], ["Sc", 0.268, 0.8582, 0.7702], ["O", 0.0109, 0.5238, 0.8084], ["Sc", 0.536, 0.1687, 0.7692], ["N", 0.001, 0.5635, 0.9601], ["O", 0.3072, 0.332, 0.6853], ["O", 0.8063, 0.6651, 0.9597], ["O", 0.4812, 0.1923, 0.6952], ["O", 0.8879, 0.6651, 0.9028], ["Sc", 0.3069, 0.981, 0.7079], ["Hf", 0.5953, 0.485, 0.7772], ["Hf", 0.9493, 0.1597, 0.8288], ["O", 0.7534, 0.9933, 0.8469], ["O", 0.5182, 0.6645, 0.6859], ["O", 0.8859, 0.5054, 0.7426], ["O", 0.1857, 0.8045, 0.731], ["N", 0.3503, 0.1667, 0.6368], ["N", 0.6581, 0.409, 0.905], ["Sc", 0.335, 0.5066, 0.6632], ["O", 0.2943, 0.2945, 0.7404], ["O", 0.8796, 0.9835, 0.7976], ["Sc", 0.9798, 0.6946, 0.7308], ["O", 0.3524, 0.1023, 0.8492], ["Sc", 0.1302, 0.1764, 0.7159], ["Sc", 0.51, 0.271, 0.8311], ["Sc", 0.1913, 0.5216, 0.8062], ["O", 0.6738, 0.3349, 0.9601], ["O", 0.8193, 0.498, 0.849], ["O", 0.8342, 0.6673, 0.6372], ["O", 0.3016, 0.5766, 0.8432]]}, "structure_after_r2scan": {"lattice_angstrom": [[9.567, 5.524, 0.0], [-9.567, 5.524, 0.0], [0.0, 0.0, 46.904]], "sites_fractional": [["Ga", 0.0007, 0.5028, 0.5983], ["Ga", 0.1667, 0.8351, 0.5994], ["Ga", 0.0004, 0.0018, 0.5981], ["Ga", 0.1667, 0.3365, 0.5976], ["Ga", 0.3345, 0.6696, 0.5995], ["Ga", 0.3367, 0.1674, 0.5978], ["Ga", 0.4972, 0.5001, 0.5975], ["Ga", 0.6669, 0.8353, 0.5982], ["Ga", 0.5023, 0.0012, 0.5984], ["Ga", 0.6691, 0.3385, 0.5964], ["Ga", 0.8351, 0.6695, 0.5975], ["Ga", 0.8342, 0.1687, 0.5987], ["N", 0.168, 0.6686, 0.5853], ["N", 0.3344, 0.9981, 0.5846], ["N", 0.1676, 0.1688, 0.5848], ["N", 0.332, 0.5034, 0.5843], ["N", 0.5003, 0.8344, 0.5849], ["N", 0.5015, 0.3368, 0.5836], ["N", 0.6672, 0.6684, 0.5847], ["N", 0.8339, 0.0018, 0.5847], ["N", 0.6683, 0.1691, 0.5846], ["N", 0.8363, 0.5042, 0.5841], ["N", 0.0012, 0.8362, 0.5846], ["N", 0.9997, 0.3358, 0.5846], ["Ga", 0.1672, 0.6671, 0.5435], ["Ga", 0.3333, 0.9992, 0.5431], ["Ga", 0.1668, 0.167, 0.5431], ["Ga", 0.333, 0.5008, 0.5429], ["Ga", 0.4997, 0.8333, 0.5432], ["Ga", 0.5, 0.3339, 0.5425], ["Ga", 0.6668, 0.667, 0.543], ["Ga", 0.8335, 0.0003, 0.5431], ["Ga", 0.6669, 0.1666, 0.543], ["Ga", 0.8341, 0.5008, 0.5426], ["Ga", 0.0006, 0.8339, 0.543], ["Ga", 0.9998, 0.3337, 0.543], ["N", 0.0, 0.5, 0.5292], ["N", 0.1667, 0.8333, 0.5292], ["N", 0.0, 0.0, 0.5292], ["N", 0.1667, 0.3333, 0.5292], ["N", 0.3333, 0.6667, 0.5292], ["N", 0.3333, 0.1667, 0.5292], ["N", 0.5, 0.5, 0.5292], ["N", 0.6667, 0.8333, 0.5292], ["N", 0.5, 0.0, 0.5292], ["N", 0.6667, 0.3333, 0.5292], ["N", 0.8333, 0.6667, 0.5292], ["N", 0.8333, 0.1667, 0.5292], ["Ga", 0.0, 0.5, 0.4874], ["Ga", 0.1667, 0.8333, 0.4874], ["Ga", 0.0, 0.0, 0.4874], ["Ga", 0.1667, 0.3333, 0.4874], ["Ga", 0.3333, 0.6667, 0.4874], ["Ga", 0.3333, 0.1667, 0.4874], ["Ga", 0.5, 0.5, 0.4874], ["Ga", 0.6667, 0.8333, 0.4874], ["Ga", 0.5, 0.0, 0.4874], ["Ga", 0.6667, 0.3333, 0.4874], ["Ga", 0.8333, 0.6667, 0.4874], ["Ga", 0.8333, 0.1667, 0.4874], ["N", 0.1667, 0.6667, 0.4738], ["N", 0.3333, 1.0, 0.4738], ["N", 0.1667, 0.1667, 0.4738], ["N", 0.3333, 0.5, 0.4738], ["N", 0.5, 0.8333, 0.4738], ["N", 0.5, 0.3333, 0.4738], ["N", 0.6667, 0.6667, 0.4738], ["N", 0.8333, 1.0, 0.4738], ["N", 0.6667, 0.1667, 0.4738], ["N", 0.8333, 0.5, 0.4738], ["N", 0.0, 0.8333, 0.4738], ["N", 1.0, 0.3333, 0.4738], ["Ga", 0.1667, 0.6667, 0.4321], ["Ga", 0.3333, 1.0, 0.4321], ["Ga", 0.1667, 0.1667, 0.4321], ["Ga", 0.3333, 0.5, 0.4321], ["Ga", 0.5, 0.8333, 0.4321], ["Ga", 0.5, 0.3333, 0.4321], ["Ga", 0.6667, 0.6667, 0.4321], ["Ga", 0.8333, 1.0, 0.4321], ["Ga", 0.6667, 0.1667, 0.4321], ["Ga", 0.8333, 0.5, 0.4321], ["Ga", 0.0, 0.8333, 0.4321], ["Ga", 1.0, 0.3333, 0.4321], ["N", 0.0, 0.5, 0.4184], ["N", 0.1667, 0.8333, 0.4184], ["N", 0.0, 0.0, 0.4184], ["N", 0.1667, 0.3333, 0.4184], ["N", 0.3333, 0.6667, 0.4184], ["N", 0.3333, 0.1667, 0.4184], ["N", 0.5, 0.5, 0.4184], ["N", 0.6667, 0.8333, 0.4184], ["N", 0.5, 0.0, 0.4184], ["N", 0.6667, 0.3333, 0.4184], ["N", 0.8333, 0.6667, 0.4184], ["N", 0.8333, 0.1667, 0.4184], ["Ga", 0.0, 0.5, 0.3767], ["Ga", 0.1667, 0.8333, 0.3767], ["Ga", 0.0, 0.0, 0.3767], ["Ga", 0.1667, 0.3333, 0.3767], ["Ga", 0.3333, 0.6667, 0.3767], ["Ga", 0.3333, 0.1667, 0.3767], ["Ga", 0.5, 0.5, 0.3767], ["Ga", 0.6667, 0.8333, 0.3767], ["Ga", 0.5, 0.0, 0.3767], ["Ga", 0.6667, 0.3333, 0.3767], ["Ga", 0.8333, 0.6667, 0.3767], ["Ga", 0.8333, 0.1667, 0.3767], ["N", 0.1667, 0.6667, 0.3631], ["N", 0.3333, 1.0, 0.3631], ["N", 0.1667, 0.1667, 0.3631], ["N", 0.3333, 0.5, 0.3631], ["N", 0.5, 0.8333, 0.3631], ["N", 0.5, 0.3333, 0.3631], ["N", 0.6667, 0.6667, 0.3631], ["N", 0.8333, 1.0, 0.3631], ["N", 0.6667, 0.1667, 0.3631], ["N", 0.8333, 0.5, 0.3631], ["N", 0.0, 0.8333, 0.3631], ["N", 1.0, 0.3333, 0.3631], ["H", 0.3333, 1.0, 0.3413], ["H", 0.1667, 0.1667, 0.3413], ["H", 0.3333, 0.5, 0.3413], ["H", 0.5, 0.8333, 0.3413], ["H", 0.6667, 0.6667, 0.3413], ["H", 0.6667, 0.1667, 0.3413], ["H", 0.8333, 0.5, 0.3413], ["H", 0.0, 0.8333, 0.3413], ["H", 1.0, 0.3333, 0.3413], ["Ga", 0.9983, 0.5106, 0.9973], ["Ga", 0.1632, 0.8248, 0.005], ["Ga", 0.0084, 0.9997, 0.9988], ["Ga", 0.1689, 0.3381, 0.005], ["Ga", 0.3243, 0.6568, 0.9962], ["Ga", 0.3338, 0.1646, 0.9999], ["Ga", 0.4997, 0.4955, 0.9982], ["Ga", 0.656, 0.8247, 0.0012], ["Ga", 0.5017, 0.9993, 0.9983], ["Ga", 0.6679, 0.3314, 0.0007], ["Ga", 0.8279, 0.6653, 0.9989], ["Ga", 0.8348, 0.1581, 0.0], ["N", 0.1675, 0.6626, 0.0147], ["N", 0.3311, 0.996, 0.0131], ["N", 0.1676, 0.1686, 0.0136], ["N", 0.3374, 0.4995, 0.0141], ["N", 0.4904, 0.8284, 0.013], ["N", 0.5, 0.3304, 0.0134], ["N", 0.6612, 0.661, 0.0142], ["N", 0.8349, 0.9914, 0.0132], ["N", 0.6709, 0.1657, 0.0138], ["N", 0.8303, 0.5004, 0.014], ["N", 0.9988, 0.8302, 0.0135], ["N", 0.9987, 0.336, 0.0118], ["Ga", 0.1675, 0.665, 0.0558], ["Ga", 0.3345, 0.0001, 0.0553], ["Ga", 0.1667, 0.1661, 0.0557], ["Ga", 0.336, 0.502, 0.0555], ["Ga", 0.4977, 0.8325, 0.0545], ["Ga", 0.5007, 0.3342, 0.0549], ["Ga", 0.6658, 0.6655, 0.0551], ["Ga", 0.8333, 0.9982, 0.0549], ["Ga", 0.6671, 0.1667, 0.0551], ["Ga", 0.833, 0.5004, 0.055], ["Ga", 0.9983, 0.8324, 0.0555], ["Ga", 0.9984, 0.3342, 0.0549], ["N", 0.0, 0.5, 0.069], ["N", 0.1667, 0.8333, 0.069], ["N", 0.0, 0.0, 0.069], ["N", 0.1667, 0.3333, 0.069], ["N", 0.3333, 0.6667, 0.069], ["N", 0.3333, 0.1667, 0.069], ["N", 0.5, 0.5, 0.069], ["N", 0.6667, 0.8333, 0.069], ["N", 0.5, 0.0, 0.069], ["N", 0.6667, 0.3333, 0.069], ["N", 0.8333, 0.6667, 0.069], ["N", 0.8333, 0.1667, 0.069], ["Ga", 0.0, 0.5, 0.1107], ["Ga", 0.1667, 0.8333, 0.1107], ["Ga", 0.0, 0.0, 0.1107], ["Ga", 0.1667, 0.3333, 0.1107], ["Ga", 0.3333, 0.6667, 0.1107], ["Ga", 0.3333, 0.1667, 0.1107], ["Ga", 0.5, 0.5, 0.1107], ["Ga", 0.6667, 0.8333, 0.1107], ["Ga", 0.5, 0.0, 0.1107], ["Ga", 0.6667, 0.3333, 0.1107], ["Ga", 0.8333, 0.6667, 0.1107], ["Ga", 0.8333, 0.1667, 0.1107], ["N", 0.1667, 0.6667, 0.1244], ["N", 0.3333, 1.0, 0.1244], ["N", 0.1667, 0.1667, 0.1244], ["N", 0.3333, 0.5, 0.1244], ["N", 0.5, 0.8333, 0.1244], ["N", 0.5, 0.3333, 0.1244], ["N", 0.6667, 0.6667, 0.1244], ["N", 0.8333, 1.0, 0.1244], ["N", 0.6667, 0.1667, 0.1244], ["N", 0.8333, 0.5, 0.1244], ["N", 0.0, 0.8333, 0.1244], ["N", 1.0, 0.3333, 0.1244], ["Ga", 0.1667, 0.6667, 0.1661], ["Ga", 0.3333, 1.0, 0.1661], ["Ga", 0.1667, 0.1667, 0.1661], ["Ga", 0.3333, 0.5, 0.1661], ["Ga", 0.5, 0.8333, 0.1661], ["Ga", 0.5, 0.3333, 0.1661], ["Ga", 0.6667, 0.6667, 0.1661], ["Ga", 0.8333, 1.0, 0.1661], ["Ga", 0.6667, 0.1667, 0.1661], ["Ga", 0.8333, 0.5, 0.1661], ["Ga", 0.0, 0.8333, 0.1661], ["Ga", 1.0, 0.3333, 0.1661], ["N", 0.0, 0.5, 0.1798], ["N", 0.1667, 0.8333, 0.1798], ["N", 0.0, 0.0, 0.1798], ["N", 0.1667, 0.3333, 0.1798], ["N", 0.3333, 0.6667, 0.1798], ["N", 0.3333, 0.1667, 0.1798], ["N", 0.5, 0.5, 0.1798], ["N", 0.6667, 0.8333, 0.1798], ["N", 0.5, 0.0, 0.1798], ["N", 0.6667, 0.3333, 0.1798], ["N", 0.8333, 0.6667, 0.1798], ["N", 0.8333, 0.1667, 0.1798], ["Ga", 0.0, 0.5, 0.2215], ["Ga", 0.1667, 0.8333, 0.2215], ["Ga", 0.0, 0.0, 0.2215], ["Ga", 0.1667, 0.3333, 0.2215], ["Ga", 0.3333, 0.6667, 0.2215], ["Ga", 0.3333, 0.1667, 0.2215], ["Ga", 0.5, 0.5, 0.2215], ["Ga", 0.6667, 0.8333, 0.2215], ["Ga", 0.5, 0.0, 0.2215], ["Ga", 0.6667, 0.3333, 0.2215], ["Ga", 0.8333, 0.6667, 0.2215], ["Ga", 0.8333, 0.1667, 0.2215], ["N", 0.1667, 0.6667, 0.2351], ["N", 0.3333, 1.0, 0.2351], ["N", 0.1667, 0.1667, 0.2351], ["N", 0.3333, 0.5, 0.2351], ["N", 0.5, 0.8333, 0.2351], ["N", 0.5, 0.3333, 0.2351], ["N", 0.6667, 0.6667, 0.2351], ["N", 0.8333, 1.0, 0.2351], ["N", 0.6667, 0.1667, 0.2351], ["N", 0.8333, 0.5, 0.2351], ["N", 0.0, 0.8333, 0.2351], ["N", 1.0, 0.3333, 0.2351], ["H", 0.3333, 1.0, 0.2569], ["H", 0.1667, 0.1667, 0.2569], ["H", 0.3333, 0.5, 0.2569], ["H", 0.5, 0.8333, 0.2569], ["H", 0.6667, 0.6667, 0.2569], ["H", 0.6667, 0.1667, 0.2569], ["H", 0.8333, 0.5, 0.2569], ["H", 0.0, 0.8333, 0.2569], ["H", 1.0, 0.3333, 0.2569], ["O", 0.1403, 0.8155, 0.6381], ["Sc", 0.4834, 0.7066, 0.7741], ["O", 0.9126, 0.2959, 0.8528], ["O", 0.6511, 0.8777, 0.7516], ["O", 0.5641, 0.7885, 0.8129], ["O", 0.6849, 0.3847, 0.7983], ["Hf", 0.6902, 0.7837, 0.7189], ["O", 0.8383, 0.3504, 0.6852], ["N", 0.6332, 0.1124, 0.9016], ["O", 0.4866, 0.482, 0.9582], ["Hf", 0.9301, 0.656, 0.812], ["O", 0.4339, 0.2758, 0.7917], ["Sc", 0.6586, 0.9222, 0.8879], ["O", 0.5819, 0.3581, 0.7438], ["O", 0.1466, 0.6361, 0.8958], ["Sc", 0.8303, 0.0023, 0.6633], ["Sc", 0.1751, 0.6876, 0.6653], ["O", 0.8543, 0.1715, 0.6378], ["Hf", 0.7044, 0.1749, 0.941], ["Sc", 0.33, 0.7073, 0.8763], ["Sc", 0.2024, 0.0563, 0.9304], ["O", 0.3458, 0.857, 0.6832], ["O", 0.5266, 0.4415, 0.85], ["O", 0.5239, 0.0147, 0.6384], ["O", 0.6623, 0.7087, 0.8601], ["O", 0.9924, 0.4983, 0.6382], ["O", 0.4872, 0.5184, 0.6361], ["O", 0.979, 0.0995, 0.7464], ["O", 0.1488, 0.0252, 0.6918], ["Sc", 0.7436, 0.3455, 0.7237], ["O", 0.6727, 0.3455, 0.6361], ["O", 0.4755, 0.7181, 0.9014], ["O", 0.6625, 0.4996, 0.6862], ["O", 0.4423, 0.9029, 0.8622], ["Sc", 0.7737, 0.3029, 0.8817], ["O", 0.3642, 0.1934, 0.9077], ["Sc", 0.4753, 0.6513, 0.941], ["Sc", 0.1051, 0.5283, 0.9335], ["Sc", 0.8169, 0.3436, 0.8192], ["O", 0.6757, 0.9431, 0.692], ["O", 0.0382, 0.0003, 0.9598], ["O", 0.9934, 0.6763, 0.6854], ["Hf", 0.9912, 0.3381, 0.664], ["N", 0.2844, 0.5935, 0.9581], ["Sc", 0.5767, 0.0009, 0.8277], ["O", 0.8349, 0.1252, 0.9613], ["O", 0.7476, 0.6604, 0.8013], ["O", 0.0415, 0.7819, 0.7787], ["Sc", 0.4953, 0.325, 0.9364], ["Sc", 0.7536, 0.8341, 0.8268], ["O", 0.0045, 0.0028, 0.6384], ["Sc", 0.1548, 0.0146, 0.8336], ["Sc", 0.5081, 0.849, 0.6656], ["Sc", 0.9816, 0.9417, 0.7704], ["O", 0.3686, 0.0426, 0.7474], ["N", 0.0274, 0.7999, 0.842], ["Hf", 0.8245, 0.5363, 0.9364], ["O", 0.2967, 0.6942, 0.7791], ["Hf", 0.5151, 0.1798, 0.6551], ["O", 0.7008, 0.1811, 0.7474], ["N", 0.4196, 0.5098, 0.7934], ["Sc", 0.6559, 0.6531, 0.6584], ["Sc", 0.7922, 0.0779, 0.7636], ["O", 0.632, 0.2022, 0.8453], ["Sc", 0.4769, 0.5836, 0.835], ["Sc", 0.4744, 0.3839, 0.7117], ["Sc", 0.0663, 0.7583, 0.8835], ["Sc", 0.4205, 0.0617, 0.8849], ["Sc", 0.8243, 0.5035, 0.663], ["N", 0.8172, 0.9447, 0.9079], ["O", 0.8668, 0.8017, 0.7374], ["O", 0.0583, 0.1015, 0.8501], ["Sc", 0.0011, 0.8407, 0.6633], ["O", 0.878, 0.3707, 0.9206], ["O", 0.6671, 0.8399, 0.6378], ["O", 0.337, 0.1644, 0.9615], ["O", 0.1028, 0.3117, 0.8029], ["Sc", 0.2554, 0.2781, 0.7824], ["O", 0.629, 0.8066, 0.9625], ["Hf", 0.7109, 0.56, 0.8739], ["O", 0.3371, 0.6803, 0.6397], ["O", 0.57, 0.6017, 0.7424], ["Sc", 0.8312, 0.9243, 0.9465], ["O", 0.2201, 0.9243, 0.9033], ["O", 0.821, 0.8218, 0.6818], ["O", 0.5309, 0.0393, 0.961], ["O", 0.1617, 0.5055, 0.6811], ["O", 0.1606, 0.0663, 0.7917], ["O", 0.457, 0.0024, 0.7961], ["O", 0.0027, 0.1785, 0.6838], ["O", 0.7775, 0.1576, 0.802], ["Sc", 0.1914, 0.1756, 0.6565], ["O", 0.1667, 0.3399, 0.6375], ["Sc", 0.2629, 0.8615, 0.7708], ["O", 0.0059, 0.5236, 0.8085], ["Sc", 0.531, 0.1714, 0.7696], ["N", 0.0023, 0.5795, 0.9607], ["O", 0.3022, 0.3316, 0.6857], ["O", 0.8015, 0.6726, 0.9606], ["O", 0.4779, 0.1936, 0.6956], ["O", 0.886, 0.6705, 0.9025], ["Sc", 0.3042, 0.9824, 0.7084], ["Hf", 0.5885, 0.4857, 0.7777], ["Hf", 0.9449, 0.1611, 0.8302], ["O", 0.7486, 0.9955, 0.8474], ["O", 0.5147, 0.6641, 0.686], ["O", 0.8808, 0.5072, 0.7425], ["O", 0.1832, 0.8066, 0.7313], ["N", 0.3486, 0.1661, 0.6372], ["N", 0.6554, 0.4217, 0.906], ["Sc", 0.3325, 0.5067, 0.6635], ["O", 0.292, 0.2945, 0.7407], ["O", 0.8764, 0.9863, 0.7983], ["Sc", 0.9769, 0.6973, 0.7315], ["O", 0.3478, 0.1062, 0.8492], ["Sc", 0.1267, 0.178, 0.7162], ["Sc", 0.5073, 0.2742, 0.8312], ["Sc", 0.188, 0.5233, 0.8062], ["O", 0.6737, 0.3392, 0.9603], ["O", 0.8151, 0.4957, 0.8499], ["O", 0.8313, 0.6672, 0.6375], ["O", 0.2972, 0.5798, 0.8434]]}, "definitions": "The barrier for holes is the channel's valence edge less the insulator's, and that for electrons is the insulator's conduction edge less the channel's. By our own rule, the glass's valence edge passes over one filled level for every 20 anions, which in oxides usually puts it 0.2 to 0.7 eV under the highest, and with nitrogen can put it further. Its conduction edge passes over up to as many empty levels that are spread over fewer than ten atoms.", "run_times": ["r²SCAN and HSE06 on the channel's crystal (4 atoms): 11 s on 16 vCPUs (Intel Xeon).", "melt, quench and vibrations of the glass with PET-MAD, 6 runs (101 atoms): 1,634 to 2,618 s each on 4 vCPUs (AMD EPYC).", "r²SCAN relaxation of the glass in the DFT code, 6 runs (101 atoms): 165 to 549 s each on 16 vCPUs (Intel Xeon).", "levels of the glass in the DFT code, once with HSE06 and twice with dielectric-dependent PBE0, 6 runs (101 atoms): 316 to 961 s each on 16 vCPUs (Intel Xeon).", "melt and quench of the insulator on the channel with PET-MAD, 10 runs (290 atoms): 712 to 1,581 s each on 16 vCPUs (AMD EPYC, Intel Xeon).", "r²SCAN relaxation of the stack in the DFT code, 10 runs (380 atoms): 387 to 1,246 s each on 16 vCPUs (Intel Xeon)."]}